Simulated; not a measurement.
{"formula": "NaIrCl4", "space_group": "C2/m", "property": "effective masses", "method": {"name": "r²SCAN+rVV10 without spin–orbit coupling or phonons, as the bare bands' conductivity masses, averaged over each edge's carriers at 300 K", "program": "The DFT code and BoltzTraP2 26.3.1", "known_error": "We have no test on the edges of a gap that may lie between d levels, whose masses depend strongly on the functional."}, "notes": ["The layers lie in the bc plane.", "A carrier's mass is the harmonic mean over directions.", "The distance to the next band is the least at one k-point, among the states within 0.1 eV of the edge.", "Spin–orbit coupling on its heavy atoms can change the masses markedly.", "Values are capped at 50 mₑ. A heavier mass is only rough, and the interpolation's noise can make it far too light.", "Coordinates of k are in the reciprocal axes of the conventional cell.", "The remaining notes are on the crystal's structure and ground state.", "In our tests on compounds of Rh, Ir, Pd, Pt or Au with oxygen or a halogen, the gap in r²SCAN+rVV10 was typically 30 to 50% narrower than HSE06's, which may itself be too wide."], "caution": "Some of these results are doubtful; see the notes after them.", "values": {"electron_mass_mₑ": 1.5, "electron_masses_by_direction_mₑ": {"along b": 0.6, "along a": 3.8, "normal to the ab plane": "over 50"}, "electron_mass_within_layers_mₑ": 1.2, "electron_density_of_states_mass_mₑ": 5.7, "effective_density_of_conduction_states_at_300_K_per_cm3": 3.4e+20, "conduction_bottom_at": "near k = (0.98, 0.27, 0.03)", "distance_to_the_next_conduction_band_eV": 0.63, "hole_mass_mₑ": 2.9, "hole_masses_by_direction_mₑ": {"along b": 1.9, "at 5° from c": 2.5, "at 5° from the normal to the bc plane": 9.1}, "hole_mass_within_layers_mₑ": 2.1, "hole_density_of_states_mass_mₑ": 4.6, "effective_density_of_valence_states_at_300_K_per_cm3": 2.5e+20, "valence_top_at": "near k = (0.46, 0, −0.5)", "distance_to_the_next_valence_band_eV": 0.0}, "structure": {"cell": {"a": 11.065, "b": 3.595, "c": 6.85, "beta": 103.01}, "sites": [["Na", "2a", 0, 0, 0], ["Ir", "2d", 0, 0.5, 0.5], ["Cl", "4i", 0.1179, 0, 0.4157], ["Cl", "4i", 0.3734, 0, 0.1728]], "relaxed_in": "r²SCAN+rVV10", "starting_structure": "a calculated one from the Alexandria database"}, "ground_state": {"method": "r²SCAN+rVV10", "program": "dft", "energy_above_hull_meV_per_atom": 48, "magnetic_order": "none"}, "notes_on_the_results": {"notes": ["Electrons, whose edge lies at a point near k = (0.98, 0.27, 0.03): 0.60 mₑ along b, 3.79 along a and 71 normal to the ab plane, with a harmonic mean of 1.55. Within the layers the mass runs from 0.60 mₑ along b to 34.9 along c, with a harmonic mean of 1.18. Their density-of-states mass, with all bands and valleys, is 5.66 mₑ. At the edge's own wavevector, the next band lies 0.97 eV higher. Among the states within 0.1 eV of the edge, that vertical distance falls to about 0.63 eV.", "HSE06 puts the valence top at zone-boundary point k = (0, 0, 0.5), so the holes' masses may differ from these.", "The gap of these bands, 1.78 eV, is well under HSE06's with spin–orbit coupling, 2.97, so their edges may be other states than the real ones, or have other shapes."]}, "run_times": {"this_property": ["r²SCAN+rVV10 single point with band energies, 2 runs (6 atoms, 80 k-points): 4 s (bands at 2 k-points) and 11 s (bands at 121 k-points) on 4 vCPUs (Intel Xeon).", "r²SCAN+rVV10 single point with band energies, 4 runs (6 atoms, 80 k-points): from 3 s (bands at 256 k-points) to 11 s (bands at 320 k-points) on 16 vCPUs, summing to 25 s.", "BoltzTraP2, band interpolation and Boltzmann transport (6 atoms, 3 bands, 637 irreducible k-points): 9 s on 4 vCPUs (AMD EPYC).", "Together these used 8.3 vCPU-minutes."]}}